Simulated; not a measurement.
{"formula": "K3EuF7", "space_group": "Cm", "property": "band gap", "method": {"name": "HSE06, without phonons or spin–orbit coupling", "program": "dft", "known_error": "We have no test on trivalent europium, whose empty 4f level may set the gap, and in our tests on three chalcogenides of divalent europium, whose gaps start from 4f levels, HSE06 was 1 to 1.5 eV narrower than the measured gap."}, "notes": ["The least direct gap is taken within one spin.", "HSE06 with spin–orbit coupling isn't set up here for magnets.", "Spin–orbit coupling, which is left out, splits a partly filled f shell, and may change this gap markedly.", "Coordinates of k are in the reciprocal axes of the conventional cell.", "The remaining notes are on the crystal's structure and ground state.", "r²SCAN puts Eu's filled 4f levels too high, which narrows the gap of a compound of divalent Eu or closes it, and its volume can be 5% too small. It also binds trivalent Eu too weakly, by about 0.6 eV for each Eu atom beyond its usual error, in our test against measurement.", "r²SCAN can choose the wrong magnetic order, or give one to a crystal that really has none."], "caution": "The crystal's structure or ground state is in some doubt; see the notes after the results.", "structure": {"cell": {"a": 8.701, "b": 8.171, "c": 7.1, "beta": 125.4}, "sites": [["K", "2a", 0, 0, 0], ["K", "4b", -0.0012, 0.2661, 0.521], ["Eu", "2a", 0.4561, 0, 0.9872], ["F", "2a", 0.1362, 0, 0.7584], ["F", "2a", 0.3626, 0, 0.2225], ["F", "2a", 0.6452, 0, 0.8752], ["F", "4b", 0.1223, 0.3081, 0.2377], ["F", "4b", 0.3629, 0.2167, 0.7669]], "relaxed_in": "r²SCAN", "starting_structure": "a calculated one from the Alexandria database"}, "values": {"band_gap_eV": 1.12, "gap_type": "indirect", "valence_top_at": "zone-boundary point k = (0, 0, 0.5)", "conduction_bottom_at": "zone-boundary point k = (0, 1, 0)", "least_direct_gap_eV": 1.22, "least_direct_gap_at": "zone-boundary point k = (0, 0, 0.5)", "band_gap_with_spin_orbit_eV": null}, "ground_state": {"method": "r²SCAN", "program": "dft", "energy_above_hull_meV_per_atom": 15, "band_gap_eV": 0.34, "magnetic_order": "ferromagnetic"}, "notes_on_the_results": {"notes": ["Both edges belong to the majority spin.", "The remaining notes are on the crystal's structure and ground state.", "Its Eu has a moment of about 6 μB, which marks it as trivalent, or nearly so. The real trivalent ion has no moment in its ground state, since its orbital moment, which is left out here, cancels its spin. r²SCAN also puts its one empty majority-spin 4f level at or just above the Fermi level, which closes any real gap or makes it far too narrow."]}, "run_times": {"this_property": ["HSE06 single point with band energies (11 atoms, 32 k-points, bands at 2 k-points, spin-polarised): 19 s on 16 vCPUs (AMD EPYC)."]}}